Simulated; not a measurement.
{"formula": "Sr3Cu4Zn4", "space_group": "C2/m", "property": "orbital make-up of the electronic states", "method": {"name": "r²SCAN, with Löwdin's projections of the states", "program": "our DFT code", "known_error": "In our tests on 61 crystals, our DFT code and VASP agreed within 0.05 eV on a centre and 1 point on a share nine times in ten, but another choice of orbitals often changes a share by 10 to 60% of itself, and typically moves a centre by 0.1 eV, or by 0.3 for an early metal's d and 0.7 for a metal's p."}, "notes": ["Our DFT code projects the states on free atoms' orbitals, made orthogonal by Löwdin's method, and our own script averages over energy, so counts and shares are approximate.", "A shell's centre is the mean energy of the middle 80% of its filled states, over all its element's atoms, and its marks are the means around their 10% and 90% points. Its count includes its share of the bonds, so a formally empty shell has one too.", "In our tests against measurement (in arXiv:1505.05245 and arXiv:2007.11150), r²SCAN put the d states of Zn and Cd 1.6 to 3.2 eV too high.", "Energies are from the Fermi level, and states are counted down to −12 eV, or −17 for Zn 3d. A shell may have gaps between its marks, so its centre is a mean and needn't be a level. Weight in a distant band can pull a mark far out, and the centre too.", "Densities of states are of both spins, and are converged to about 5%, except beside narrow peaks and in dips. Those at the Fermi level are averaged over about 0.1 eV, so beside a steep edge they take in its tail.", "The empty d shell of Sr is projected on for the shares, and not for the counts.", "The d shell of Sr is wide enough to take in part of the neighbours' states, so its weight at the Fermi level can be too high."], "caution": "Some of these results are doubtful; see the notes after them.", "structure": {"cell": {"a": 24.958, "b": 4.316, "c": 4.458, "beta": 99.26}, "sites": [["Sr", "2a", 0, 0, 0], ["Sr", "4i", 0.3481, 0, 0.8607], ["Cu", "4i", 0.103, 0, 0.5873], ["Cu", "4i", 0.2486, 0, 0.1919], ["Zn", "4i", 0.2059, 0, 0.6596], ["Zn", "4i", 0.4472, 0, 0.4516]], "relaxed_in": "r²SCAN", "starting_structure": "a calculated one from the Alexandria database"}, "values": {"filled_shells": {"Cu 3d": {"electrons_per_atom": 9.9, "centre_eV": -2.98, "lower_mark_eV": -3.6, "upper_mark_eV": -2.6}, "Zn 3d": {"electrons_per_atom": 10.0, "centre_eV": -7.4, "lower_mark_eV": -7.6, "upper_mark_eV": -7.2}}, "states_at_the_fermi_level_per_eV_per_atom": 0.52, "mean_states_per_eV_per_atom_in_ranges_from_the_fermi_level": {"−1.5 to 0 eV": 0.38, "−0.3 to 0 eV": 0.47, "0 to 0.3 eV": 0.54, "0 to 1.5 eV": 0.58}, "shares_at_the_fermi_level_percent": {"Sr 4d": 36, "Cu 3d": 5, "the rest": 58}, "states_at_the_fermi_level_per_eV_per_atom_of_its_element": {"Sr 4d": 0.69, "Cu 3d": 0.07, "Zn 3d": 0.006}}, "ground_state": {"method": "r²SCAN", "program": "our DFT code", "energy_above_hull_meV_per_atom": 50, "magnetic_order": "none"}, "notes_on_the_results": {"notes": ["Within 1.5 eV of the Fermi level the density of states, per eV and atom and averaged over about 0.1 eV, is highest (0.66) at +1.00 eV. Within 1.5 eV of the Fermi level it is lowest (0.30) at −1.10 eV.", "The rest of the states lies in shells that aren't named, such as most elements' outer s, or in no orbital, as between the atoms. At the Fermi level it is so large that the named shells are a poor description. Most metals' empty p shells aren't projected on, so their neighbours' counts and shares take in part of that weight."]}, "run_times": {"this_property": ["Our DFT code, r²SCAN single point with density of states, 2 runs (11 atoms, 8×8×8 k-mesh, 3,840-point k-mesh for the density of states): 2.1 min each on 16 vCPUs (AMD EPYC).", "Of these, the runs added for the analysis of the shells (methods run: r²SCAN) used 33 vCPU-minutes.", "Of these, the runs added for the analysis of the Fermi level (methods run: r²SCAN) used 33 vCPU-minutes.", "A calculation may also rest on runs that weren't added for it."]}}